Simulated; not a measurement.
{"fragment": "O2", "formula": "O2", "face": "CoSi₂(110)", "about": "Part of a network of reactions for the thermal atomic layer deposition of CoSi2 on itself. The slab was cut from the crystal at rev-vdW-DF2's lattice (a = 5.349 Å), and is 7.6 Å thick, with its lowest 60% of atoms held and Co and Si outermost. In rev-vdW-DF2 its surface energy is 16% above that of the lowest face that was tried, (111), at chemical potentials midway between those of the film's equilibria with its two neighbouring solids. In rev-vdW-DF2's tests of this slab with Cl, CO and an adatom, a finer k-mesh than the energies' moved an energy of adsorption by up to 0.03 eV (1.8%), a wider cell (where the site was the same) by 0.02 eV (1.3%), and more held layers by 0.03 eV (1.8%), where the percentages are of those energies' mean size.", "method": "Plane-wave PAW DFT. rev-vdW-DF2 made the structures and vibrations, from starts that learned potentials proposed, and r²SCAN+rVV10, optB88-vdW and RPBE are single points on those structures. optB88-vdW is close kin to rev-vdW-DF2, so their agreement shows little, and RPBE has no dispersion, so it binds large fragments too weakly. A star marks what is adsorbed. Each fragment is alone in its cell on a clean face, where a film that grows is crowded and rough. Energies are electronic, with no zero-point energy unless they say so. The slab is Co30Si60, with its lowest 54 atoms held, in a cell of 1.21 nm² by 22.5 Å, with a dipole correction. Its k-mesh is 2×2 shifted for structures and 3×3 shifted for energies, which are extrapolated from a Gaussian smearing of 0.2 eV. Each energy had a search for lower electronic states. rev-vdW-DF2's also tested for a magnet, and the other methods have spin only where it found one. Free molecules and solids were relaxed in rev-vdW-DF2 too, in cells and meshes of their own, and each method has one cutoff for them and the slab. Atoms count as bonded within 1.22 times the sum of their covalent radii plus 0.1 Å, and hollows of different stacking aren't told apart. Wavenumbers are with the slab held still, so by the reduced mass the stretch of a bond to one of its atoms is too low, by up to about half where that atom is much the lighter.", "search": "The learned potential PET-MAD relaxed 40 starts, which were made by bringing the free molecule down onto the face, and as that could put its centre on the slab, 24 more that were docked. It then tried 16 changes to the lowest. Another learned potential relaxed 48 more starts. DFT relaxed 2 of the proposed structures.", "known_errors": ["Against 9 binding energies of H, O and small molecules on Ru, Rh and Ir, derived from measurements, the mean absolute error was 0.33 eV (29% of the mean size) in rev-vdW-DF2, 0.49 (43%) in r²SCAN+rVV10, 0.33 (29%) in optB88-vdW and 0.29 (25%) in RPBE. In rev-vdW-DF2, all of them were too strong. RPBE's error is mostly that of NH₃ and two alkanes, which it binds too weakly or not at all. In rev-vdW-DF2, 7 differences between them of over 0.2 eV (0.61 on average) were 25% off, and 100% had the right sign. So rev-vdW-DF2 missed our pass mark (0.2 eV and 25%, with differences under 50% off and 85% right in sign). Trends between faces are barely tested. No measured case had a halogen, a precursor or a large ligand, or was on Mo or a compound.", "A random 75 early fragments were searched again, about three times as hard and from another seed. In rev-vdW-DF2 that found a state over 0.1 eV lower (3% of a mean formation energy) in 6 of them, by at most 0.8 eV. The larger ones among them had had about 50 to 65 starts on PET-MAD, where later ones have 112."], "first_starts_that_became_something_else_on_PET-MAD": {"2 O*": 35}, "adsorption_energy_eV": {"reaction": "O2(g) → O2*", "unpaired_electrons_in_the_gas": 2, "rev-vdW-DF2": -3.07, "r²SCAN+rVV10": -3.11, "optB88-vdW": -3.17, "RPBE": -2.4, "range": "0.77 eV, 26% of their mean size (0.10 eV without RPBE)", "signs": "agree"}, "formation_energy_eV": {"reaction": "2 H2O(g) → O2* + 2 H2(g)", "rev-vdW-DF2": 1.78, "r²SCAN+rVV10": 1.86, "optB88-vdW": 1.6, "RPBE": 2.32, "range": "0.72 eV, 38% of their mean size (0.26 eV without RPBE)", "signs": "agree"}, "desorption": {"about": "Whole, by detailed balance with an ideal gas, assuming that every collision sticks with no barrier, on 15 sites a nm². It may react sooner. The adsorbate's atoms vibrate harmonically on a rigid slab, with imaginary modes and those under 50 cm⁻¹ raised to that, which understates the entropy of what is loosely bound.", "°C": [200, 300, 400], "rev-vdW-DF2_zero_point_change_on_adsorbing_eV": 0.04, "free_energy_of_adsorption_at_10_Pa_eV": {"rev-vdW-DF2": [-1.88, -1.64, -1.4], "r²SCAN+rVV10": [-1.92, -1.68, -1.44], "optB88-vdW": [-1.98, -1.73, -1.5], "RPBE": [-1.21, -0.97, -0.73]}, "log10_rate_constant_per_s": {"rev-vdW-DF2": [-15.9, -10.3, -6.4], "r²SCAN+rVV10": [-16.3, -10.7, -6.7], "optB88-vdW": [-16.9, -11.1, -7.1], "RPBE": [-8.7, -4.4, -1.4], "range": [8.2, 6.7, 5.7], "range_without_RPBE": [1.0, 0.8, 0.7]}}, "in_rev-vdW-DF2": {"bonded": "O to 1 Si (×2)", "bonds_to_the_slab_Å": {"O1–Si(s)": [1.71], "O2–Si(s)": [1.71]}, "own_bonds_Å": {"O1–O2": 1.5}, "bader_charge_e": -1.59, "bader_charges_e": {"O1": -0.8, "O2": -0.8}, "work_function_eV": {"clean": 5.09, "with_it": 5.41}, "largest_move_of_a_slab_atom_Å": 0.11, "wavenumbers_cm-1": "94 106 275 525 589 601", "poses_and_their_eV_above_it_on_the_structures_mesh": [["O to 1 Si (×2)", 0.0], ["O to 1 Co; O to 1 Si", 0.87]], "structure_Å": "O1 0.00 0.00 1.49; O2 -1.43 -0.46 1.49; Si(s) 0.63 0.24 -0.07; Si(s) -2.06 -0.70 -0.07"}, "run_times": ["a search for a fragment's poses with the learned potential PET-MAD (92 atoms): 500 s on 16 vCPUs (AMD EPYC).", "relaxations with a learned potential, and not DFT (92 atoms): 9 s on one shared H100.", "rev-vdW-DF2 relaxation of a slab, 3 runs (90 to 92 atoms): 25 to 367 s each on 16 vCPUs (AMD EPYC, Intel Xeon).", "rev-vdW-DF2 single point on a slab, with a search for lower electronic states, 3 runs (90 to 92 atoms): 28 to 279 s each on 16 vCPUs (AMD EPYC).", "r²SCAN+rVV10 single point on a slab, with a search for lower electronic states, 2 runs (90 to 92 atoms): 234 to 322 s each on 16 vCPUs (Intel Xeon).", "optB88-vdW single point on a slab, with a search for lower electronic states, 2 runs (90 to 92 atoms): 40 to 46 s each on 16 vCPUs (AMD EPYC, Intel Xeon).", "RPBE single point on a slab, with a search for lower electronic states, 2 runs (90 to 92 atoms): 48 to 50 s each on 16 vCPUs (AMD EPYC, Intel Xeon).", "rev-vdW-DF2 force constants of an adsorbate by finite differences in the DFT code (92 atoms): 273 s on 16 vCPUs (AMD EPYC)."]}